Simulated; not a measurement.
{"formula": "Na2TlSbBr6", "space_group": "R3", "property": "orbital make-up of the electronic states", "method": {"name": "r²SCAN+rVV10, with Löwdin's projections of the states", "program": "our DFT code", "known_error": "In our tests on 61 crystals, our DFT code and VASP agreed within 0.05 eV on a centre and 1 point on a share nine times in ten, but another choice of orbitals often changes a share by 10 to 60% of itself, and typically moves a centre by 0.1 eV, or by 0.3 for an early metal's d and 0.7 for a metal's p."}, "notes": ["Our DFT code projects the states on free atoms' orbitals, made orthogonal by Löwdin's method, and our own script averages over energy, so counts and shares are approximate.", "A shell's centre is the mean energy of the middle 80% of its filled states, over all its element's atoms, and its marks are the means around their 10% and 90% points. Its count includes its share of the bonds, so a formally empty shell has one too.", "Energies are from the valence-band top, and states are counted down to −17 eV. A shell may have gaps between its marks, so its centre is a mean and needn't be a level. Weight in a distant band can pull a mark far out, and the centre too.", "The shares of the highest filled and the lowest empty state are means over any states that are degenerate with them. Those within 0.3 eV can differ, since a flatter band nearby can outweigh that state.", "The rest of the states lies in shells that aren't named, such as most elements' outer s, or in no orbital, as between the atoms. Most metals' empty p shells aren't projected on, so their neighbours' counts and shares take in part of that weight.", "These states are calculated without spin–orbit coupling, which would split Br 4p, Sb 5p and Tl 6p.", "The remaining notes are on the crystal's structure and ground state.", "Without spin–orbit coupling, the gap in r²SCAN+rVV10 of a halide of Tl or Pb is typically about 10% too narrow.", "With spin–orbit coupling a gap in r²SCAN+rVV10 is usually too narrow, so it needn't be nearer the real one than the gap without."], "values": {"filled_shells": {"Tl 6s": {"electrons_per_atom": 2.0, "centre_eV": -3.78, "lower_mark_eV": -5.0, "upper_mark_eV": -0.7}, "Tl 6p": {"electrons_per_atom": 0.8, "centre_eV": null, "lower_mark_eV": null, "upper_mark_eV": -1.5}, "Sb 5s": {"electrons_per_atom": 2.0, "centre_eV": -7.78, "lower_mark_eV": -11.3, "upper_mark_eV": -0.5}, "Sb 5p": {"electrons_per_atom": 2.1, "centre_eV": null, "lower_mark_eV": null, "upper_mark_eV": -3.2}, "Br 4p": {"electrons_per_atom": 5.5, "centre_eV": -2.09, "lower_mark_eV": -3.8, "upper_mark_eV": -1.0}}, "shares_within_0.3_eV_of_the_valence_band_top_percent": {"Br 4p": 71, "Sb 5s": 13, "Tl 6s": 13, "Tl 6p": 1, "Sb 5p": 1, "the rest": 1}, "shares_within_0.3_eV_of_the_conduction_band_bottom_percent": {"Sb 5p": 52, "Br 4p": 22, "Tl 6p": 15, "the rest": 10}, "shares_of_the_highest_filled_state_percent": {"Br 4p": 69, "Tl 6s": 16, "Sb 5s": 12, "Tl 6p": 2, "Sb 5p": 1, "the rest": 1}, "shares_of_the_lowest_empty_state_percent": {"Sb 5p": 50, "Br 4p": 20, "Tl 6p": 19, "the rest": 11}}, "structure": {"cell": {"a": 7.452, "c": 20.242}, "sites": [["Na", "3a", 0, 0, 0], ["Na", "3a", 0, 0, 0.4799], ["Tl", "3a", 0, 0, 0.1918], ["Sb", "3a", 0, 0, 0.672], ["Br", "9b", 0.0012, 0.3439, 0.4134], ["Br", "9b", 0.0198, 0.6112, 0.2523]], "relaxed_in": "r²SCAN+rVV10", "starting_structure": "a calculated one from the Alexandria database"}, "ground_state": {"method": "r²SCAN+rVV10", "program": "our DFT code", "energy_above_hull_meV_per_atom": 38, "magnetic_order": "none"}, "notes_on_the_results": {"notes": ["Part of Tl 6p lies far down, among the s bands, which pull its lower mark down to −14.5 eV, and can pull its centre too, which comes out at −4.44 eV, so neither is given as a value.", "Part of Sb 5p lies far down, among the s bands, which pull its lower mark down to −12.4 eV, and can pull its centre too, which comes out at −4.46 eV, so neither is given as a value."]}, "run_times": {"this_property": ["Our DFT code, r²SCAN+rVV10 single point with density of states (10 atoms, 4×4×4 k-mesh, 9×9×9 k-mesh for the density of states): 26 s on 16 vCPUs (AMD EPYC)."]}}